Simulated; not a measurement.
{"formula": "K3B6O10Br", "space_group": "R3m", "property": "point defect", "of": {"defect": "O vacancy", "site": ["O", "3a", 0, 0, 0.6624]}, "method": {"name": "HSE06 supercell at one k-point, with the atoms held where r²SCAN left them after a search in PBEsol, and corrected for its size", "program": "VASP 6.6.1, with our DFT code for the band gap and the permittivities, and pydefect 0.10.1 for the correction", "known_error": "Seven anion vacancies' levels were 0.5 eV from measured ones on average."}, "notes": ["Charges from +2 to 0 were calculated, in a supercell of 80 atoms whose images lie 10.1 Å apart. There, at one mean-value k-point, away from Γ, VASP relaxed nine defect structures with PBEsol, and then, with r²SCAN, the best at each charge that the defect held. A relaxation stops, often at its first step in the second functional, once it is predicted to gain under 4 meV more in the first or 8 meV in the second, and that gain is counted. One that runs out of steps may have up to 50 meV left. The size correction (after Kumagai and Oba) uses a static permittivity of 4.9 to 5.1 by axis. Of three sites it is on the one that is lowest at a charge of +2, by 0.06 and 0.47 eV in PBEsol. Its other charges were started only there, and on another site its levels may differ.", "The remaining notes are on the crystal's structure and ground state.", "The gap in r²SCAN is typically 20 to 30% too narrow, by our tests."], "caution": "Some of these results are doubtful; see the notes after them.", "structure": {"cell": {"a": 10.114, "c": 8.859}, "sites": [["K", "9b", 0.1527, 0.8473, 0], ["B", "9b", 0.1501, 0.8499, 0.5538], ["B", "9b", 0.2461, 0.7539, 0.3359], ["O", "3a", 0, 0, 0.6624], ["O", "9b", 0.2222, 0.7778, 0.4928], ["O", "18c", 0.1002, 0.4328, 0.2572], ["Br", "3a", 0, 0, 0.2205]], "relaxed_in": "r²SCAN", "starting_structure": "a measured one from the Crystallography Open Database"}, "values": {"host_band_gap_eV": 6.65, "stable_charges": [2, 0], "further_charges_may_be_stable": true, "transition_levels": [{"charges": "+2/0", "above_valence_band_eV": 3.2, "below_conduction_band_eV": 3.46}]}, "ground_state": {"method": "r²SCAN", "program": "our DFT code", "energy_above_hull_meV_per_atom": 0, "magnetic_order": "none"}, "notes_on_the_results": {"notes": ["VASP then ran HSE06 on three of the defect's structures and on the perfect cell, with the atoms held. Those are the states that were stable in r²SCAN or might become so, and the hybrid hasn't tested any other charge. The valence-band top is the perfect cell's highest level, moved by r²SCAN's step from its k-point to the true top, and the gap of 6.7 eV is HSE06's by our DFT code.", "As the Fermi level rises through the gap, the defect's charge goes from +2 to 0. (+2/0) lies 3.20 eV above the valence-band top and 3.46 eV below the conduction-band bottom. It takes more than one electron at once, but there the charge +1 lies 0.08 eV higher, so near that a negative U isn't shown. No negative state was found to be stable in the gap.", "Counting from the valence-band top, the study from r²SCAN's energies, in the same gap, has (+2/+1) at 3.14 eV; (+1/0) at 3.14 eV.", "At a charge of +2, its 3 nearest B (at first 1.53 Å away) move about 0.5 Å outwards. At a charge of 0, its 3 nearest B (at first 1.53 Å away) move about 0.05 Å inwards.", "No run was made at a negative charge, since the search stops where PBEsol shows no level of the defect's own for more electrons, so such a state isn't ruled out.", "HSE06 often makes so wide a gap too narrow, by a few tenths of an eV or, in the widest, by over 2 eV, so levels may lie further from one edge or both than is given, and one just inside the true gap may be missed."]}, "run_times": {"this_property": ["Our DFT code, r²SCAN single point (20 atoms, 54 k-points): 11 s on 4 vCPUs (AMD EPYC).", "Our DFT code, HSE06 single point (20 atoms, 3×3×3 k-mesh): 18 s on 16 vCPUs (Intel Xeon).", "Our DFT code, r²SCAN single point with band energies (20 atoms, 100 k-points, bands at 4 k-points): 15 s on 4 vCPUs (Intel Xeon).", "Our DFT code, r²SCAN DFPT Γ-point phonons, permittivity and Born charges with their ground state (20 atoms, 54 k-points, further k-points of its own for the field's response): 35 s on 16 vCPUs (AMD EPYC).", "pydefect, finite-size charge corrections, 10 runs: 1 to 4 s each on 4 vCPUs (AMD EPYC), summing to 27 s.", "Its runs, timed or not, include those on the perfect crystal, and the semilocal search for the defect's structures."]}}